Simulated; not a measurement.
{"material": "amorphous Si₀.₈Al₀.₂O₁.₉ on InGaAs₂", "family": "amorphous insulators on silicon, germanium and other cubic channels", "design": {"channel": "InGaAs2", "host": "Si", "guest": "Al", "share": 0.2, "nitrogen": 0}, "what": "band alignment of amorphous Si₀.₈Al₀.₂O₁.₉ and InGaAs₂(001), as the mean of 10 stacks", "method": "A stack is periodic, with two abrupt interfaces on InGaAs₂(001), and has no native oxide, interlayer, hydrogen or fixed charge. Both of the channel's faces end in Ga and In. The insulator has just enough extra anions to take the electrons of the faces' cut bonds. The channel is an unstrained, ordered cell of eight atoms, and not a random alloy. The insulator was melted and quenched between the faces by the learned potential PET-MAD, with every mass set to 25 u, under restraints that keep the channel whole, its back bonds free of anions, the anions apart and the film unpolarised. Then r²SCAN relaxed it for up to about eight steps at one k-point, with the channel's inner planes held, and lined up the two sides by the potentials at their atoms. The insulator's edges are medians over 6 cells of the glass alone, which PET-MAD quenched and r²SCAN relaxed. They are from PBE0 with 1/ε∞ of exact exchange, in one snapshot of PET-MAD's zero-point and 300 K vibrations. The channel's edges are HSE06's at r²SCAN's lattice, with the valence edge raised as spin–orbit coupling raises r²SCAN's. The code is our DFT code, but for the channel's lattice and spin–orbit shift and the glass's ε∞, which are VASP's. The optical permittivity is from r²SCAN in VASP.", "check_against_measurements": {"summary": "This method failed its check, against internal photoemission from one group on 12 channels and photoemission from seven groups on silicon. Between channels, a change in the insulator's conduction edge over the channel's valence edge was 0.68 eV off (root mean square), where 0.5 was allowed and predicting no change gives 0.70. A change of insulator was 0.69 eV off for electrons, against 0.64, and 0.87 for holes, against 0.92. Without silica, both were about twice as far off as predicting no change. Against internal photoemission, the conduction edges of insulators other than silica lay 0.5 eV too low on silicon, on average, and 0.5 eV too high on germanium. Barriers for holes were 0.7 eV too high on average, and Al₂O₃'s and HfO₂'s on silicon 0.9 to 2.3 eV too high. Nine of the alloy channels weren't compared, SiGe among them. The channel's gap, which the barrier for electrons subtracts, is unchecked, as are the density, the permittivity and the bonds.", "properties": {}}, "caveats": ["The potential feels no long-range field, and it sets where the ions near the interface end up, and so the interface's dipole. Melting eight pairs again in r²SCAN moved their mean barriers by up to 0.7 eV, and the standard errors leave that out.", "A stack has a gap if r²SCAN gives it over 0.3 eV at its one k-point. The others are averaged in, and the mean is unsound if they are the majority.", "By our own rule, a cell is partly crystallised if its cations' strongest Bragg peak is over half a perfect crystal's. Glassy ones have 0.15 to 0.4 of it, and some lie between.", "The hybrid's gaps of these glasses can miss those of real films by about 2 eV either way. Silica's is 9.9 eV against a measured 8.9 (Afanas'ev and Stesmans, 2000)."], "percent_of_stacks_with_a_gap": 100.0, "channel_gap_ev": 0.52, "values": {"electron_barrier_ev": 4.375, "hole_barrier_ev": 4.082, "insulator_gap_ev": 8.977, "density_g_cm3": 2.261, "optical_permittivity": 2.173}, "standard_errors_of_sampling": {"electron_barrier_ev": 0.181, "hole_barrier_ev": 0.171, "insulator_gap_ev": 0.118, "density_g_cm3": 0.059, "optical_permittivity": 0.037}, "standard_deviation_between_stacks_ev": 0.52, "with_the_glass_edges_from": {"r2scan": {"electron_barrier_ev": 3.323, "hole_barrier_ev": 1.549}, "hse06": {"electron_barrier_ev": 3.568, "hole_barrier_ev": 2.428}, "dielectric_dependent_pbe0_at_rest": {"electron_barrier_ev": 4.585, "hole_barrier_ev": 4.296}}, "partly_crystallised_but_counted_with_the_rest": {"stacks": "0 of 10", "cells_of_the_glass": "0 of 6"}, "definitions": "The barrier for holes is the channel's valence edge less the insulator's, and that for electrons is the insulator's conduction edge less the channel's. By our own rule, the glass's valence edge passes over one filled level for every 20 anions, which in oxides usually puts it 0.2 to 0.7 eV under the highest, and with nitrogen can put it further. Its conduction edge passes over up to as many empty levels that are spread over fewer than ten atoms.", "run_times": ["r²SCAN and HSE06 on the channel's crystal in our DFT code (8 atoms): 279 s on 16 vCPUs (AMD EPYC).", "melt, quench and vibrations of the glass with PET-MAD, 6 runs (116 atoms): 2,184 to 2,346 s each on 4 vCPUs (AMD EPYC).", "r²SCAN relaxation of the glass in our DFT code, 6 runs (116 atoms): 107 to 225 s each on 16 vCPUs (AMD EPYC, Intel Xeon).", "levels of the glass in our DFT code, once with HSE06 and twice with dielectric-dependent PBE0, 6 runs (116 atoms): 189 to 423 s each on 16 vCPUs (AMD EPYC).", "melt and quench of the insulator on the channel with PET-MAD, 10 runs (274 atoms): 495 to 1,045 s each on 16 vCPUs (AMD EPYC, Intel Xeon).", "r²SCAN relaxation of the stack in our DFT code, 10 runs (274 atoms): 295 to 503 s each on 16 vCPUs (AMD EPYC, Intel Xeon)."]}